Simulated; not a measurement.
{"formula": "Sr2Rh5Cu12", "space_group": "R-3m", "property": "electric field gradients and quadrupole couplings", "method": {"name": "r²SCAN", "program": "dft", "known_error": "In our tests on 74 crystals, none a known magnet or with a U, 83 quadrupole couplings lay typically 10% from the measured ones, but small ones can be far off, and in four salts with nearly degenerate d orbitals Fe's Mössbauer splittings were mostly 1.6 to 3 times too large."}, "notes": ["The gradients are for atoms at rest. Vzz is the tensor's principal value of largest size. A coupling is the size of eQVzz/h, for the isotope's tabulated quadrupole moment Q (Stone, IAEA, INDC(NDS)-0833, 2021). A site's number counts its element's sites in the structure's order.", "The gradients are those of the magnetic state, whose order, uneven filling of the orbitals or slight distortion can give a site a gradient or an asymmetry that the structure's symmetry forbids. Where it makes a site's atoms differ, the largest is given. An NQR line leaves out the hyperfine field of that order, which would split it."], "caution": "Some of these results are doubtful; see the notes after them.", "structure": {"cell": {"a": 8.722, "c": 12.819}, "sites": [["Sr", "6c", 0, 0, 0.3405], ["Rh", "6c", 0, 0, 0.0978], ["Rh", "9d", 0.5, 0, 0.5], ["Cu", "18f", 0.289, 0, 0], ["Cu", "18h", 0.1658, 0.8342, 0.1749]], "relaxed_in": "r²SCAN", "starting_structure": "a calculated one from the Alexandria database"}, "values": {"sites": {"Sr": {"Vzz_1e21_V_per_m2": -0.66, "asymmetry": 0.0, "isotope": "87Sr", "quadrupole_coupling_size_MHz": 4.84, "highest_NQR_line_MHz": 0.807}, "Rh1": {"Vzz_1e21_V_per_m2": 2.55, "asymmetry": 0.0}, "Rh2": {"Vzz_1e21_V_per_m2": 1.86, "asymmetry": 0.53}, "Cu1": {"Vzz_1e21_V_per_m2": -3.88, "asymmetry": 0.22, "Vzz_axis": "at 16° to its shortest bond (to Rh)", "isotope": "63Cu", "quadrupole_coupling_size_MHz": 20.7, "highest_NQR_line_MHz": 10.4}, "Cu2": {"Vzz_1e21_V_per_m2": -3.84, "asymmetry": 0.29, "Vzz_axis": "at right angles to c", "isotope": "63Cu", "quadrupole_coupling_size_MHz": 20.4, "highest_NQR_line_MHz": 10.4}}}, "ground_state": {"method": "r²SCAN", "program": "dft", "energy_above_hull_meV_per_atom": 26, "magnetic_order": "ferromagnetic", "kind_of_order_is_decided_in_this_method": false}, "notes_on_the_results": {"notes": ["By Löwdin's projections, Cu1's d orbitals hold 9.77 electrons, and dxy + dx²−y² − (dxz + dyz)/2 − dz² is +0.04, with z along the axis of Vzz; Cu2's d orbitals hold 9.75 electrons, and dxy + dx²−y² − (dxz + dyz)/2 − dz² is +0.05, with z along the axis of Vzz. These counts move charge from anions to cations, so they compare only between sites with like neighbours, and to about 0.03 electron. A positive imbalance makes Vzz more positive, but uneven p orbitals, which aren't counted, often outweigh it.", "At Sr, Rh1 and Rh2, a coarser mesh of k-points may change the gradient by up to a quarter, or by 0.04 × 10²¹ V/m² where it is small.", "The remaining notes are on the crystal's structure and ground state.", "The magnetic order is undecided, since the lowest states are too close to rank with confidence. DFT often gives a metal weak moments that the real one lacks, so this one's may not be real."]}, "run_times": {"this_property": ["r²SCAN single point with electric field gradients, 2 runs (19 atoms, spin-polarised): 1.8 min (400 k-points) and 3.0 min (864 k-points) on 16 vCPUs (Intel Xeon).", "r²SCAN single point (19 atoms, 400 k-points, spin-polarised): 61 s on 16 vCPUs (AMD EPYC).", "Together these used 93 vCPU-minutes."]}}